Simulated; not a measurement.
{"formula": "HfZrCo2", "space_group": "Cmcm", "property": "Bader charges", "method": {"name": "r²SCAN, with Bader's analysis of the density", "program": "our DFT code", "known_error": "In our tests on over 100 crystals, our DFT code's and VASP's mean charges of an element differed by 0.01 e in the median, and by about 0.3 e at most, in perchlorates, where our DFT code's match a calculation with all the electrons."}, "notes": ["A Bader charge is not an oxidation state: in a salt it's usually smaller, and in an alloy it also counts how the atoms share the space.", "Our own script averages the atoms' charges, and gives any maximum of the density on a bond between two like atoms of a non-metal or metalloid to those atoms.", "Electrons between the atoms, as in an electride, count as an atom's unless the density has a maximum there.", "The values leave out spin–orbit coupling.", "The remaining notes are on the crystal's structure and ground state.", "r²SCAN puts the magnetic metals Cr, Fe and Co too low in energy beside many of their compounds, so one that has been made can seem unstable, most of all where that element is among its competing phases.", "r²SCAN can give a metal moments that are too large, or that the real one lacks, and can choose the wrong order."], "values": {"mean_charges_e": {"Hf": 1.34, "Zr": 1.38, "Co": -1.36}, "mean_basin_volumes_Å3": {"Hf": 14.4, "Zr": 14.1, "Co": 18.2}}, "structure": {"cell": {"a": 6.386, "b": 9.018, "c": 4.507}, "sites": [["Hf", "4c", 0, 0.1235, 0.25], ["Zr", "4c", 0, 0.6265, 0.25], ["Co", "8g", 0.2477, 0.8751, 0.25]], "relaxed_in": "r²SCAN", "starting_structure": "a calculated one from the Alexandria database"}, "ground_state": {"method": "r²SCAN", "program": "our DFT code", "energy_above_hull_meV_per_atom": 2, "magnetic_order": "ferromagnetic"}, "run_times": {"this_property": ["Our DFT code, r²SCAN single point with Bader charges (8 atoms, 672 k-points, spin-polarised): 48 s on 16 vCPUs (Intel Xeon)."]}}